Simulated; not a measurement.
{"formula": "Rb2WO2F4", "space_group": "C2/m", "property": "Bader charges", "method": {"name": "r²SCAN, with Bader's analysis of the density", "program": "our DFT code", "known_error": "In our tests on over 100 crystals, our DFT code's and VASP's mean charges of an element differed by 0.01 e in the median, and by about 0.3 e at most, in perchlorates, where our DFT code's match a calculation with all the electrons."}, "notes": ["A Bader charge is not an oxidation state: in a salt it's usually smaller, and in an alloy it also counts how the atoms share the space.", "Our own script averages the atoms' charges, and gives any maximum of the density on a bond between two like atoms of a non-metal or metalloid to those atoms.", "The values leave out spin–orbit coupling.", "The remaining notes are on the crystal's structure and ground state.", "The gap in r²SCAN is typically 20 to 30% too narrow, by our tests."], "structure": {"cell": {"a": 10.599, "b": 5.892, "c": 4.818, "beta": 91.46}, "sites": [["Rb", "4i", 0.3229, 0, 0.6937], ["W", "2a", 0, 0, 0], ["O", "4i", 0.1472, 0, 0.199], ["F", "8j", 0.0668, 0.2351, 0.7684]], "relaxed_in": "r²SCAN", "starting_structure": "a calculated one from the Materials Project"}, "values": {"mean_charges_e": {"Rb": 0.91, "W": 3.24, "O": -1.11, "F": -0.71}, "mean_basin_volumes_Å3": {"Rb": 24.6, "W": 8.6, "O": 16.9, "F": 14.7}}, "ground_state": {"method": "r²SCAN", "program": "our DFT code", "energy_above_hull_meV_per_atom": 134, "magnetic_order": "none"}, "notes_on_the_results": {"notes": ["The remaining notes are on the crystal's structure and ground state.", "The crystal lies 134 meV per atom above another structure of this formula, one built by analogy with a form of Rb₂MoO₂F₄, in space group Ama2."]}, "run_times": {"this_property": ["Our DFT code, r²SCAN single point with Bader charges (9 atoms, 256 k-points): 14 s on 4 vCPUs (Intel Xeon)."]}}